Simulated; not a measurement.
{"formula": "AcScGeO5", "space_group": "C2/c", "property": "effective masses", "method": {"name": "r²SCAN without spin–orbit coupling or phonons, as the bare bands' conductivity masses, averaged over each edge's carriers at 300 K", "program": "The DFT code and BoltzTraP2 26.3.1", "known_error": "In our tests against HSE06 with spin–orbit coupling, r²SCAN's mean masses were 8% off for the electrons of 12 semiconductors and 13% off for the holes of nine, which were mostly too light."}, "notes": ["A carrier's mass is the harmonic mean over directions.", "The distance to the next band is the least at one k-point, among the states within 0.1 eV of the edge.", "The remaining notes are on the crystal's structure and ground state.", "The gap in r²SCAN is typically 20 to 30% too narrow, by our tests."], "structure": {"cell": {"a": 6.94, "b": 9.473, "c": 7.313, "beta": 110.94}, "sites": [["Sc", "4a", 0, 0, 0], ["Ac", "4e", 0, 0.3306, 0.25], ["Ge", "4e", 0, 0.6823, 0.25], ["O", "4e", 0, 0.0804, 0.25], ["O", "8f", 0.1075, 0.2105, 0.6139], ["O", "8f", 0.1758, 0.43, 0.9235]], "relaxed_in": "r²SCAN", "starting_structure": "a calculated one from the Alexandria database"}, "values": {"electron_mass_mₑ": 0.46, "electron_masses_by_direction_mₑ": {"at 19° from the normal to the bc plane": 0.42, "along b": 0.43, "at 19° from c": 0.53}, "electron_density_of_states_mass_mₑ": 0.45, "effective_density_of_conduction_states_at_300_K_per_cm3": 7.5e+18, "conduction_bottom_at": "Γ", "distance_to_the_next_conduction_band_eV": 0.91, "hole_mass_mₑ": 2.2, "hole_masses_by_direction_mₑ": {"along c": 0.79, "along b": 16, "normal to the bc plane": 24}, "hole_density_of_states_mass_mₑ": 4.9, "effective_density_of_valence_states_at_300_K_per_cm3": 2.7e+20, "valence_top_at": "Γ", "distance_to_the_next_valence_band_eV": 0.03}, "ground_state": {"method": "r²SCAN", "program": "dft", "energy_above_hull_meV_per_atom": 14, "magnetic_order": "none"}, "run_times": {"this_property": ["r²SCAN single point with band energies, 5 runs (16 atoms, 45 k-points): from 8 s (bands at 72 k-points) to 34 s (bands at 320 k-points) on 16 vCPUs, summing to 1.9 min.", "r²SCAN single point with band energies (16 atoms, 45 k-points, bands at 25 k-points): 12 s on 4 vCPUs (AMD EPYC).", "BoltzTraP2, band interpolation and Boltzmann transport (16 atoms, 5 bands, 612 irreducible k-points): 29 s on 4 vCPUs (AMD EPYC).", "Together these used 34 vCPU-minutes."]}}